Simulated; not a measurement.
{"formula": "Rb2KWS4", "space_group": "I-4", "property": "relaxed structure and formation energy", "method": {"name": "r²SCAN+rVV10", "program": "dft"}, "notes": ["A learned potential took the relaxation's first steps, and DFT finished it. No distortion of lower symmetry was looked for, except any that an order of spins or orbitals brings, so the crystal may be unstable against one.", "The values with spin–orbit coupling rest on a further run, with no atom moved and the spins started along c. All the others leave it out.", "The hull is built from a list of measured and predicted phases of these elements, in the same method. Most of those were relaxed by a learned potential and then loosely by DFT, which in a few left the potential's cell as it was.", "In our tests the cohesive energies of 22 transition metals missed by 0.4 eV per atom on average, and a compound carries its elements' errors in proportion.", "A label such as Rb1 counts that element's sites, in the structure's order.", "The formation energy is relative to bcc Rb, bcc K, bcc W and orthorhombic S₈.", "Our list of phases has no other structure of this formula, so none was compared.", "Its gap is called direct or indirect in the zone of the magnetic cell, which is twice as large as the crystal's primitive cell and folds its bands.", "The magnetic orders were compared without spin–orbit coupling, which is strong on W, and can change which is lowest.", "r²SCAN+rVV10 can choose the wrong magnetic order, or give one to a crystal that really has none."], "caution": "Some of these results are doubtful; see the notes after them.", "structure": {"cell": {"a": 8.008, "c": 8.172}, "sites": [["Rb", "2a", 0, 0, 0], ["Rb", "2c", 0, 0.5, 0.25], ["K", "2b", 0, 0, 0.5], ["W", "2d", 0, 0.5, 0.75], ["S", "8g", 0.1604, 0.3247, 0.6048]], "relaxed_in": "r²SCAN+rVV10", "before_relaxation": {"source": "a calculated one from the Alexandria database", "space_group": "I-4", "cell": {"a": 8.17, "c": 8.481}, "sites": [["Rb", "2a", 0, 0, 0], ["Rb", "2c", 0, 0.5, 0.25], ["K", "2b", 0, 0, 0.5], ["W", "2d", 0, 0.5, 0.75], ["S", "8g", 0.1542, 0.3316, 0.6006]]}}, "values": {"formation_energy_eV_per_atom": -1.076, "energy_above_hull_meV_per_atom": 94, "cohesive_energy_eV_per_atom": 3.99, "band_gap_eV": 0.1, "gap_is_direct": false, "least_direct_gap_eV": 0.35, "density_g_per_cm3": 3.31, "volume_Å3_per_atom": 32.75, "magnetic_order": "antiferromagnetic", "kind_of_order_is_decided_in_this_method": true, "net_moment_μB_per_formula_unit": 0.0, "formation_energy_with_spin_orbit_eV_per_atom": -1.07, "band_gap_with_spin_orbit_eV": 0.1, "dimensions_of_bonding": 3, "is_polar": false, "nearest_neighbours_Å": {"W–S": 2.24, "K–S": 3.02, "Rb–S": 3.18}, "neighbours": {"Rb1": "4 S at 3.18 Å [RbS₄, with angles of 94 and 149°]", "Rb2": "8 S (4 at 3.47 and 4 at 3.95 Å) [RbS₈ triangular dodecahedron]", "K": "4 S at 3.02 Å [KS₄, with angles of 95 and 147°]", "W": "4 S at 2.24 Å [WS₄ tetrahedron, angles 106 to 116°]", "S": "1 W at 2.24 Å, 1 K at 3.02 Å and 3 Rb (1 at 3.18, 1 at 3.47 and 1 at 3.95 Å)"}, "lowest_mixture_of_other_formulas": [{"formula": "Rb3WS4", "space_group": "Pnma", "share_of_atoms": 0.375, "formation_energy_eV_per_atom": -1.173, "structure_is_by_analogy": true}, {"formula": "Rb2WS4", "space_group": "Pnma", "share_of_atoms": 0.328, "formation_energy_eV_per_atom": -1.167, "structure_is_from": "the Materials Project"}, {"formula": "K2S", "space_group": "Fm-3m", "share_of_atoms": 0.188, "formation_energy_eV_per_atom": -1.27, "structure_is_from": "the Materials Project"}, {"formula": "RbW2S4", "space_group": "P-1", "share_of_atoms": 0.109, "formation_energy_eV_per_atom": -0.998, "structure_is_from": "our own calculations"}], "energy_above_that_mixture_meV_per_atom": 94}, "notes_on_the_results": {"notes": ["Spin–orbit coupling changes the gap by at most a third, and on average narrows the direct gaps by under a third of the least one, so the bands are taken not to be inverted by it.", "Calculated moments can open a gap as narrow as this crystal's in one that is really a metal, as r²SCAN's do in TaSe₂, though a real gap may also be wider."], "on_the_method": {"known_error": "On compounds with a large volume per atom in our tests, it missed measured formation enthalpies by 0.06 eV per atom and volumes by 1.7% on average. Its competing phases and elements may have used any of our builds. Put on one zero, their energies agreed within 0.13 meV per atom in nine of ten, but about one magnetic run in fifty ended in another state."}}, "run_times": {"relaxation_and_ground_state": ["The learned potential PET-MAD, first guess at the structure, which DFT may not use (8 atoms): 7 s on 4 vCPUs (AMD EPYC).", "r²SCAN+rVV10 single point, 3 runs (8 atoms): from 9 s (5×5×5 k-mesh, light settings) to 27 s (32 k-points, spin-polarised) on 4 vCPUs (Intel Xeon), summing to 50 s.", "r²SCAN+rVV10 single point, 6 runs (spin-polarised): from 9 s (8 atoms, 192 k-points, light settings) to 25 s (16 atoms, 180 k-points) on 16 vCPUs (Intel Xeon), summing to 99 s.", "r²SCAN+rVV10 relaxation (8 atoms, 192 k-points, spin-polarised, 5 steps): 16 s on 16 vCPUs (Intel Xeon).", "r²SCAN+rVV10 single point with band energies, 3 runs (16 atoms, spin-polarised): from 10 s (3×3×3 k-mesh, bands at 11 k-points) to 74 s (180 k-points, bands at 63 k-points) on 16 vCPUs (Intel Xeon), summing to 1.8 min.", "r²SCAN+rVV10+SOC single point with band energies, 2 runs (16 atoms, 3×3×3 k-mesh): 22 s (bands at 11 k-points) and 26 s (with a search for the band edges over many further k-points) on 16 vCPUs (Intel Xeon).", "Together these used 75 vCPU-minutes."]}}